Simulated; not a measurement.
{"film": "RuAl", "face": "RuAl(110)", "precursor": "Ru(tmm)(CO)3", "co_reactants": ["Al(CH3)3", "H2"], "abbreviations": {"tmm": "trimethylenemethane, C4H6"}, "about": "A calculated cycle of thermal atomic layer deposition (ALD), in growth on one face of the film itself, so it says nothing of nucleation on another material. Its values are calculated, and use a measurement only where they say so. The precursor and the process may never have been tried, and volatility wasn't calculated. * marks an adsorbed species, (g) a gas and (s) a solid. Formulas show which atoms are joined, and no multiple bonds.", "caveat": "In rev-vdW-DF2's tests of this slab with Cl, CO and an adatom, a finer k-mesh than the energies' moved an energy of adsorption by up to 0.007 eV (0.4%), a wider cell (where the site was the same) by 0.01 eV (0.6%), and more held layers by 0.05 eV (2.7%), where the percentages are of those energies' mean size. The clean slab has no moment in rev-vdW-DF2, but r²SCAN+rVV10 has a magnetic state that is 1 meV an atom lower, which isn't used.", "series": ["Thermal ALD on RuAl(110) with Al(CH3)3 and then H2, in which the metal's precursor changes", "Thermal ALD on RuAl(110) from Ru(tmm)(CO)3, in which the co-reactant changes", "Thermal ALD from Ru(tmm)(CO)3 and Al(CH3)3 and then H2, in which the film or its face changes"], "conditions": "Ru(tmm)(CO)3 at 10 Pa for 2 s, then Al(CH3)3 at 100 Pa for 10 s, then H2 at 100 Pa for 10 s, each followed by 5 s in vacuum. Single Al(CH3)3 units are in equilibrium with larger molecules, which are taken to land as such units with no barrier.", "method": {"slab": "The slab was cut from the crystal at rev-vdW-DF2's lattice (a = 2.993 Å), and is 6.3 Å thick, with its lowest 50% of atoms held and Al and Ru outermost. In rev-vdW-DF2 its surface energy is 42% above that of the lowest face that was tried, (100), at chemical potentials midway between those of the film's equilibria with its two neighbouring solids.", "dft": "Plane-wave PAW DFT in our DFT code. Each adsorbed fragment and each step was calculated alone on a slab about 11 to 14 Å wide. Learned potentials proposed poses and paths, and rev-vdW-DF2 gave the structures and the adsorbates' harmonic vibrations. r²SCAN+rVV10, optB88-vdW and RPBE are single points on those. optB88-vdW is close kin to rev-vdW-DF2, so their agreement shows little. RPBE has no dispersion, and can leave a molecule unbound on those structures, which acts as a false barrier to its landing, so its kinetics means little for bulky precursors.", "network": "The steps were listed by rule: the loss of each ligand, the scissions of small fragments, chosen transfers of H and of ligands, and the ways to volatile products. A step outside that list may be faster. A metal complex or silane that any of our cycles doses is taken only in the pose in which it lands, even where a step makes it on the face. Some have a form that is lower by 0.2 to about 2 eV, so such a step can be far too slow. A larger ligand breaks down only by the one or two routes that a rough search with the learned potential PET-MAD found easiest, and takes H in one order. That choice matters: for one Ru precursor, adding other cycles' carbon fragments cut the growth 7 to 600 times, and the precursor's own deposition thousands of times. The co-reactant by itself runs on all this cycle's steps, which depend on the precursor's ligands, so its own deposit, and whether growth counts as self-limited, can differ greatly between cycles on one face.", "rates": "Harmonic transition-state theory, on the adsorbates' own modes less a saddle's lowest, with those under 50 cm⁻¹ raised to that, and ideal gases with their full entropy. There's no tunnelling, and equivalent paths count once. Diffusion and a molecule's landing in its adsorbed state are assumed to have no barrier. An atom joins or leaves a solid, with no barrier, as a bare adatom. On a flat face a lone one usually lies well above the solid, so the last ligand may leave more easily at a real step or island. A metal atom can also do so with one of the face's O, as at a kink, and in a further run with one halogen. Either can give etching, which may or may not be real. Where DFT's layers of a compound film's own elements, or of Al or Zn, gather into islands, atoms also pass straight between those and the solids, which can speed etching as well as growth, though a step's values are a lone adatom's. Other atoms first have to leave theirs.", "simulation": "Our own mean-field rate equations, with 15 sites a nm² and nothing fitted to measurements, ran from the clean face for up to 100 cycles. Residues can go on building up for thousands, so even a growth that isn't marked as still changing may later fall, or stop. By-products never return, one with a metal, Si or B but no C or H leaves no faster than its vapour pressure in that functional allows (where it isn't also a reactant, and the calculated solids and 100 Pa of O2 can make it up; RPBE's is often many powers of ten above the others', and can give false etching), and the face keeps its structure. In a cycle, residues stay on top and block the face, and a solid that their chemical potentials favour is only noted. The precursor was also run by itself, on the steps that all its cycles on this face share, and once more with its metal's carbides, nitrides, oxides and phosphides free to grow and one atomic layer of the film within reach. Any carbon of its own can also become graphite, with no barrier, in a third such run, and in no other. In those three its own O, and its N except on a nitride, are crowded as its other fragments are. No other solid has a surface of its own, so the model can miss the growth of an oxide that ends a real window. The cycles ended sooner only where they repeated exactly, or were very slow to integrate. Any others are marked as still changing if their deposit varied by over 5% plus 0.005 atoms a nm² in the last 30, unless they swing. A swing's mean can depend on the time steps. The metal and each calculated compound of the film's two elements can grow, with no barrier to nucleation or to mixing, though a bare metal atom reaches a compound only through its pure solid, and one atomic layer of the earlier film can react in each cycle, or in the whole of a reactant's run by itself. Many windows rest on that depth. Bare foreign adatoms that are under 1e-20 a site name no solid, unless the face also holds islands of them, or bare carbon chains.", "crowding": "A fragment's binding weakens as in DFT's layers of it, or of one with the same two or more atoms other than H, and steeply beyond the densest, which a small cell can make too sharp for a large ligand. Any other, and NH3, is raised by the layer's spreading pressure times its van der Waals footprint, and if it's volatile by at most its binding. Any attraction in DFT's layers is left out, unless single atoms gather into islands. A gas with a calculated vapour pressure counts as volatile above 1e-4 Pa, a sharp switch that can itself start or stop the growth. Only this cycle's own layers lend their curves, so another cycle on this face may crowd the same fragment differently. A molecule that may lie on top of the layer takes almost no room, so one that evaporates slowly can pile up past a layer. A metal complex's saddle is raised as its reactants are, and any other by the mean of its two sides. There are no hydrogen bonds between unlike species, so NH3 and H2O are hindered too much. In 5678 of our rev-vdW-DF2 calculations of a fragment or a saddle in a layer of another, made after this rule was chosen, the mean rise was 0.52 eV, and 0.80 eV by this rule, whose mean error was 0.50 eV (77% of the rises' mean size). 40% of those layers were of O, CO, Cl or F, and 75% on pure metals. A full layer can jam, since a step's products need their whole size in it, which can give a false lack of growth. Growth can be very sensitive to those sizes: making one residue 7% smaller cut one cycle's a hundredfold, and giving fragments that differ only in H their own sizes, in place of one, moved some onsets by over 200 K, in several functionals alike. The model also assumes that H crowds only H, that bare metal atoms crowd only each other, that a co-reactant's own O, N, halogen, Si, B, Al or Zn species crowd only each other (but for O beside a halide or oxide precursor), and that all the rest crowd each other. In DFT's layers those groups do crowd each other. The assumption stands in for a real layer's defects and for reactions on top of it, so the groups' amounts can add up to more than a real face holds. One further run has a single group. Where a layer was calculated in two cells, and its lone fragment binds more strongly in the wider one than in the narrower, that gain is left out, as is any smaller repulsion."}, "checks_against_measurements": ["This model missed our pass mark against published processes (70% of each outcome right, and temperatures within 50 K, better than guessing their median and 75% in order). So did an earlier version, whose cases guided its changes. It ran at its own doses, on flat faces, and is fitted to no case, but wasn't built blind to any. Growth counted, self-limited or not, at any temperature that the paper tried, unless one foreign solid stayed favoured. The figures are rev-vdW-DF2's. Its new cases are too few for a pass. Of 6 processes that grew the metal, it grew it in 3, but all of those are just old cases with one more dose. In 6 that grew an oxide or a nitride, it grew no metal, but nothing else either. For 7 precursors, its temperatures of decomposition were a mean 219 K from the published ones (42% of the absolute temperature; +162 K with its sign), or 120 K (23%; +40 K) if their carbon can become graphite, against 85 K for guessing their median. Many of the published ones are only upper bounds, and one is disputed. On the old cases, which are no test of the changes, it grew the metal in 19 of the 24 that did (RPBE in 4, and rev-vdW-DF2 in 2 if every adsorbate crowds every other), and wrongly in 3 of the 11 that didn't. It was off by 78 K (16%; +58 K) in 18 lowest reported temperatures of growth, against 47 K for guessing, and by 267 K (50%; +255 K) in 8 of decomposition, or 126 K (24%; +37 K) with graphite, against 86 K. Temperatures outside 50 to 650 °C count as those ends, and without graphite 9 of the 15 precursors didn't decompose below 650 °C. Most of the processes that grew the metal burn the ligands of Ru, Rh or Ir, and none confirms the model's growth from a chloride, or of a silicide or an aluminide.", "The model also missed our pass mark on published processes for Co, Cu, Ni, Pt, W and four nitrides, with no silicide or aluminide among them. They were listed beforehand, but the model was then changed after runs on closely related cycles, and a few weren't calculated. In rev-vdW-DF2 it grew the metal in 13 of 15 that did (7 if every adsorbate crowds every other, and 4 in RPBE), though two of those were only a Cu precursor's own decomposition. The count stayed at 13 until more of nitrogen's steps were added, which made it 14, but that came after these results had been seen, so the gain is no test. It grew the metal in just 2 of 12 more that had been set aside as poorer tests. It grew a conducting nitride in 2 of 10 that did, and only from 450 °C. Of 28 that gave an oxide, another nitride or nothing, it wrongly grew the conductor in 11 (4 with that crowding), and nothing in 14. With O₂ or O₃ as the only co-reactant, all 12 processes of Co, Cu, Ni and W really gave oxides, but it gave the metal in 7. It was off by a mean 122 K (23% of the absolute temperature; +89 K with its sign) in 11 lowest reported temperatures of growth, most of all on the nitrides, against 79 K for guessing their median. In 11 temperatures of decomposition, many only bounds and none on Cu or Ni, it was off by 264 K (51%; +264 K), or 135 K (26%; +84 K) with graphite, against 66 K. Those figures count as 650 °C the 2 that didn't grow below that, and the 7 that didn't decompose (1 with graphite).", "Against the tabulated enthalpies of 26 whole reactions of 12 precursors (halides, carbonyls and RuO₄), for each molecule of precursor, the mean absolute error was 1.57 eV (47% of the mean size) in rev-vdW-DF2, 1.59 (47%) in r²SCAN+rVV10, 1.94 (57%) in optB88-vdW and 1.76 (52%) in RPBE. Every one was too far uphill in every method, so the methods' spread doesn't show this error. VASP repeated three of them in all but RPBE, and was a further 0.05 to 0.36 eV uphill (2% to 13% of the error). In rev-vdW-DF2, 93 differences between them of over 0.3 eV (5.1 on average) were 15% off, and 95% had the right sign. So rev-vdW-DF2 missed our pass mark (0.5 eV and 15%). For 3 that burn two precursors' ligands, the mean absolute error was 5.53 eV (8.9% of the mean size) in rev-vdW-DF2, 4.46 (7.1%) in r²SCAN+rVV10, 5.67 (9.1%) in optB88-vdW and 4.88 (7.8%) in RPBE. So rev-vdW-DF2 missed our pass mark (the same).", "Against 15 barriers of small molecules on Ru, Rh, Ir and NiAl, derived from measurements (three are those of functionals that match molecular beams, one of them RPBE), the mean absolute error was 0.41 eV (46% of the mean size) in rev-vdW-DF2, 0.50 (55%) in r²SCAN+rVV10, 0.35 (39%) in optB88-vdW and 0.16 (18%) in RPBE. On average rev-vdW-DF2 put the 7 from the gas 0.56 eV (77%) too low, the 5 splittings on the surface 0.29 eV (31%) too low and the 3 recombinations 0.28 eV (22%) too high. In rev-vdW-DF2, 29 differences between them of over 0.2 eV (0.87 on average) were 58% off, and 86% had the right sign. So rev-vdW-DF2 missed our pass mark (0.2 eV and 25%, with differences under 50% off and 85% right in sign). RPBE met it. Trends between faces are barely tested. No measured case had a halogen, a precursor or a large ligand, or was on Mo or a silicide.", "Against 9 binding energies of H, O and small molecules on Ru, Rh and Ir, derived from measurements, the mean absolute error was 0.33 eV (29% of the mean size) in rev-vdW-DF2, 0.49 (43%) in r²SCAN+rVV10, 0.33 (29%) in optB88-vdW and 0.29 (25%) in RPBE. In rev-vdW-DF2, all of them were too strong. RPBE's error is mostly that of NH₃ and two alkanes, which it binds too weakly or not at all. In rev-vdW-DF2, 7 differences between them of over 0.2 eV (0.61 on average) were 25% off, and 100% had the right sign. So rev-vdW-DF2 missed our pass mark (0.2 eV and 25%, with differences under 50% off and 85% right in sign). Trends between faces are barely tested. No measured case had a halogen, a precursor or a large ligand, or was on Mo or a compound."], "this_network": {"fragments": 70, "steps": {"with a saddle": 93, "with no saddle on their lowest proposed path": 4, "with an estimated top": 2, "dropped, since a fragment of theirs falls apart by itself": 1}, "layers": 14}, "how_steps_are_given": "Each functional's list is the reaction energy and the barrier (electronic, in eV), and log10 of the rate constant per second at 200, 300 and 400 °C. All are for the bare face, and count from reactants that lie apart, so crowding changes them. A rate is the constant times each reactant's coverage, and a landing's is for one site at its dose's pressure. The bonds and the prefactor are rev-vdW-DF2's, and the prefactor goes with the electronic barrier at 300 °C. The lists of fastest steps rank only scissions, chosen transfers and desorption, and not additions or most other reverse steps, which may be faster.", "cycle": {"simulation": "rev-vdW-DF2's at 400 °C", "outcome": "self-limited growth", "its last cycle's balance for each Ru atom, to two figures, without traces but with side reactions, which an endless supply of gas can make huge": "Ru(tmm)(CO)3(g) + Al(CH3)3(g) + 0.7 H2(g) → 0.99 RuAl(s) + 0.3 CH3CHCH2(g) + 0.33 CH3CCH(g) + 1.4 C2H4(g) + 0.14 C2H2(g) + 3 CO(g) + 0.88 CH3(g) + 1.2 CH4(g)", "route": "One closed route along that cycle's net flows, for one unit of RuAl. Others run beside it, so its net reaction needn't be the balance.", "net": {"reaction": "Ru(tmm)(CO)3(g) + Al(CH3)3(g) + 5/2 H2(g) → RuAl(s) + 2 C2H4(g) + 3 CO(g) + 3 CH4(g)", "electronic energy, and free energy at 200, 300 and 400 °C with each gas at 1 bar, in eV": {"rev-vdW-DF2": [-0.57, -2.69, -3.16, -3.62], "r²SCAN+rVV10": [-0.67, -2.79, -3.26, -3.72], "optB88-vdW": [-0.53, -2.65, -3.12, -3.58], "RPBE": [-1.17, -3.28, -3.76, -4.21]}, "agreement": "The functionals agree on the sign at 300 °C, where they differ by up to 0.64 eV, or 19% of its mean size.", "by_other_methods": {"about": "Enthalpy at 298 K, partly from measurement. The gases and the solid's free atoms are in each method, in Gaussians, with rev-vdW-DF2's vibrations. The atoms condense by their elements' measured enthalpies of sublimation (CRC Handbook, 2000), and a compound forms from its elements in rev-vdW-DF2. It has no spin–orbit coupling, whose lowering of a heavy atom would put deposition further downhill. No rate or simulation uses it. Against the tabulated enthalpies of 12 reductions of gaseous halides and oxides by H₂, the mean absolute error was 0.46 eV (20% of the mean size) in ωB97M-V, 0.55 (23%) in ωB97M(2) and 0.35 (15%) in CCSD(T). So ωB97M-V missed our pass mark (0.5 eV and 15%). On the 26 reactions by which the slabs' methods were checked, the mean absolute error was 0.72 eV (21% of the mean size) in ωB97M-V, 0.85 (25%) in ωB97M(2) and 0.32 (9.4%) in CCSD(T). On the 3 that burn ligands, the mean absolute error was 1.68 eV (2.7% of the mean size) in ωB97M-V, 1.68 (2.7%) in ωB97M(2) and 0.32 (2.1%) in CCSD(T) (on the 1 that gave a value). No scored case had Rh or Ir.", "enthalpy_at_25_°C_eV": {"CCSD(T)": -1.32, "ωB97M-V": -1.75, "ωB97M(2)": -0.86}}}, "doses": [{"dose": "Ru(tmm)(CO)3", "sum": "Ru(tmm)(CO)3(g) + Al* → RuAl(s) + 4/3 CCC* + 3 CO(g) + 3 H2(g)", "steps": [{"step": "Ru(tmm)(CO)3(g) → Ru(tmm)(CO)3*", "rev-vdW-DF2": [-3.09, 0.0, 3.7, 3.7, 3.6], "r²SCAN+rVV10": [-3.51, 0.0, 3.7, 3.7, 3.6], "optB88-vdW": [-2.9, 0.0, 3.7, 3.7, 3.6], "RPBE": [-0.92, 0.0, 3.7, 3.7, 3.6]}, {"step": "Ru(tmm)(CO)3* → Ru(tmm)(CO)2* + CO*", "rev-vdW-DF2": [-1.35, 0.0, 13.0, 13.1, 13.1], "r²SCAN+rVV10": [-1.64, 0.0, 13.0, 13.1, 13.1], "optB88-vdW": [-1.25, 0.0, 13.0, 13.1, 13.1], "RPBE": [-1.25, 0.0, 13.0, 13.1, 13.1], "bonds_at_the_saddle": "Ru–C 3.14 Å", "log10_prefactor": 13.1}, {"step": "Ru(tmm)(CO)2* → Ru(tmm)(CO)* + CO*", "rev-vdW-DF2": [-0.28, 0.25, 10.3, 10.8, 11.1], "r²SCAN+rVV10": [-0.11, 9.9, 10.5, 10.8], "optB88-vdW": [-0.38, 0.22, 10.6, 11.0, 11.3], "RPBE": [-0.66, 0.23, 10.5, 11.0, 11.3], "bonds_at_the_saddle": "Ru–C 2.42 Å", "log10_prefactor": 13.0}, {"step": "Ru(tmm)(CO)* → Ru(tmm)* + CO*", "rev-vdW-DF2": [-0.2, 0.25, 9.9, 10.4, 10.7], "r²SCAN+rVV10": [-0.19, 0.21, 10.4, 10.8, 11.0], "optB88-vdW": [-0.2, 0.26, 9.9, 10.3, 10.7], "RPBE": [-0.26, 0.27, 9.7, 10.2, 10.6], "bonds_at_the_saddle": "Ru–C 2.86 Å", "log10_prefactor": 12.6}, {"step": "Ru(tmm)* → Ru(CH2C(CH)CH2)* + H*", "rev-vdW-DF2": [-0.18, 0.28, 11.2, 11.6, 11.8], "r²SCAN+rVV10": [-0.26, 11.1, 11.5, 11.7], "optB88-vdW": [-0.13, 0.33, 10.6, 11.1, 11.4], "RPBE": [-0.13, 0.32, 10.7, 11.2, 11.5], "bonds_at_the_saddle": "C–H 1.62 Å", "log10_prefactor": 14.0}, {"step": "Ru(CH2C(CH)CH2)* → Ru* + CH2C(CH)CH2*", "rev-vdW-DF2": [0.56, 1.03, 1.8, 3.7, 5.1], "r²SCAN+rVV10": [0.56, 1.11, 1.0, 3.1, 4.5], "optB88-vdW": [0.56, 1.02, 1.9, 3.8, 5.2], "RPBE": [0.63, 1.09, 1.1, 3.2, 4.6], "bonds_at_the_saddle": "Ru–C 3.01 Å", "log10_prefactor": 12.8}, {"step": "CH2C(CH)CH2* → CH2C(C)CH2* + H*", "rev-vdW-DF2": [-0.03, 0.58, 7.7, 8.6, 9.3], "r²SCAN+rVV10": [-0.12, 0.63, 7.2, 8.2, 9.0], "optB88-vdW": [0.02, 0.63, 7.2, 8.2, 9.0], "RPBE": [0.0, 0.66, 6.8, 7.9, 8.7], "bonds_at_the_saddle": "C–H 1.61 Å", "log10_prefactor": 13.8}, {"step": "CH2C(C)CH2* → CH2C(C)CH* + H*", "rev-vdW-DF2": [-0.04, 0.67, 7.3, 8.3, 9.0], "r²SCAN+rVV10": [-0.18, 0.65, 7.5, 8.4, 9.1], "optB88-vdW": [0.03, 0.74, 6.4, 7.6, 8.4], "RPBE": [0.02, 0.75, 6.4, 7.5, 8.4], "bonds_at_the_saddle": "C–H 1.60 Å", "log10_prefactor": 14.1}, {"step": "CH2C(C)CH* → CH2CC* + CH*", "rev-vdW-DF2": [-0.52, 0.44, 9.0, 9.8, 10.3], "r²SCAN+rVV10": [-0.57, 0.44, 9.1, 9.8, 10.4], "optB88-vdW": [-0.52, 0.44, 9.0, 9.8, 10.3], "RPBE": [-0.52, 0.48, 8.6, 9.5, 10.1], "bonds_at_the_saddle": "C–C 2.02 Å", "log10_prefactor": 13.7}, {"step": "CH2CC* → CHCC* + H*", "rev-vdW-DF2": [-0.17, 0.47, 9.0, 9.7, 10.1], "r²SCAN+rVV10": [-0.34, 0.41, 9.6, 10.2, 10.6], "optB88-vdW": [-0.1, 0.55, 8.1, 8.9, 9.5], "RPBE": [-0.06, 0.56, 8.0, 8.9, 9.4], "bonds_at_the_saddle": "C–H 1.52 Å", "log10_prefactor": 13.8}, {"step": "CHCC* → CCC* + H*", "rev-vdW-DF2": [0.17, 0.91, 4.9, 6.4, 7.4], "r²SCAN+rVV10": [0.06, 0.89, 5.1, 6.6, 7.6], "optB88-vdW": [0.23, 0.98, 4.1, 5.7, 6.9], "RPBE": [0.24, 0.98, 4.1, 5.8, 6.9], "bonds_at_the_saddle": "C–H 1.55 Å", "log10_prefactor": 14.4}, {"step": "CO* → CO(g)", "times": "3", "rev-vdW-DF2": [2.26, 2.26, -7.7, -3.7, -0.9], "r²SCAN+rVV10": [2.42, 2.42, -9.4, -5.1, -2.1], "optB88-vdW": [2.2, 2.2, -7.1, -3.2, -0.5], "RPBE": [1.9, 1.9, -3.9, -0.5, 1.8], "log10_prefactor": 16.2}, {"step": "CH* → C* + H*", "times": "1/3", "rev-vdW-DF2": [-0.02, 0.95, 4.3, 5.9, 7.0], "r²SCAN+rVV10": [-0.11, 0.96, 4.2, 5.8, 6.9], "optB88-vdW": [0.02, 1.0, 3.8, 5.5, 6.6], "RPBE": [0.03, 1.01, 3.7, 5.4, 6.6], "bonds_at_the_saddle": "C–H 1.61 Å", "log10_prefactor": 14.3}, {"step": "2 CH* → C2H2*", "times": "1/3", "rev-vdW-DF2": [0.08, 1.38, -2.6, 0.0, 1.8], "r²SCAN+rVV10": [0.22, 1.51, -4.0, -1.2, 0.8], "optB88-vdW": [0.03, 1.34, -2.1, 0.4, 2.2], "RPBE": [0.1, 1.41, -2.9, -0.3, 1.6], "bonds_at_the_saddle": "C–C 2.08 Å", "log10_prefactor": 12.1}, {"step": "C2H2* → CHC* + H*", "times": "1/3", "rev-vdW-DF2": [0.31, 1.27, 2.0, 4.1, 5.7], "r²SCAN+rVV10": [0.24, 1.32, 1.4, 3.6, 5.2], "optB88-vdW": [0.33, 1.31, 1.5, 3.7, 5.3], "RPBE": [0.37, 1.26, 2.1, 4.2, 5.7], "bonds_at_the_saddle": "C–H 1.53 Å", "log10_prefactor": 15.3}, {"step": "CHC* → C2* + H*", "times": "1/3", "rev-vdW-DF2": [0.3, 1.2, 2.0, 4.0, 5.5], "r²SCAN+rVV10": [0.21, 1.2, 2.0, 4.0, 5.5], "optB88-vdW": [0.31, 1.24, 1.6, 3.7, 5.2], "RPBE": [0.38, 1.21, 2.0, 4.0, 5.5], "bonds_at_the_saddle": "C–H 1.50 Å", "log10_prefactor": 14.6}, {"step": "C2* + C* → CCC*", "times": "1/3", "rev-vdW-DF2": [0.3, 1.3, -0.9, 1.5, 3.2], "r²SCAN+rVV10": [0.37, 1.39, -1.9, 0.7, 2.5], "optB88-vdW": [0.32, 1.32, -1.2, 1.3, 3.0], "RPBE": [0.2, 1.22, -0.1, 2.1, 3.7], "bonds_at_the_saddle": "C–C 1.98 Å", "log10_prefactor": 12.9}, {"step": "2 H* → H2*, with no saddle by assumption", "times": "3", "note": "Many starts of H2* fell apart as they relaxed on the learned potential PET-MAD, so the simulation lets it split and rejoin with no saddle, beside any path that has one. DFT didn't test that.", "reaction_energy_eV": {"rev-vdW-DF2": 0.52, "r²SCAN+rVV10": 0.66, "optB88-vdW": 0.5, "RPBE": 0.49}}, {"step": "H2* → H2(g)", "times": "3", "rev-vdW-DF2": [0.78, 0.78, 6.4, 7.8, 8.7], "r²SCAN+rVV10": [0.94, 0.94, 4.7, 6.4, 7.5], "optB88-vdW": [0.69, 0.69, 7.4, 8.6, 9.4], "RPBE": [0.56, 0.56, 8.7, 9.7, 10.4], "log10_prefactor": 14.7}, {"step": "Ru* → Ru(s)", "reaction_energy_eV": {"rev-vdW-DF2": -1.53, "r²SCAN+rVV10": -1.58, "optB88-vdW": -1.46, "RPBE": -1.42}}, {"step": "Ru(s) + Al* → RuAl(s)", "reaction_energy_eV": {"rev-vdW-DF2": -0.38, "r²SCAN+rVV10": -0.54, "optB88-vdW": -0.37, "RPBE": -0.63}}]}, {"dose": "Al(CH3)3", "sum": "Al(CH3)3(g) + Al* → Al(CH3)2* + Al(CH3)*", "steps": [{"step": "Al(CH3)3(g) → Al(CH3)3*", "rev-vdW-DF2": [-1.85, 0.0, 5.0, 4.9, 4.9], "r²SCAN+rVV10": [-2.16, 0.0, 5.0, 4.9, 4.9], "optB88-vdW": [-1.77, 0.0, 5.0, 4.9, 4.9], "RPBE": [-0.73, 0.0, 5.0, 4.9, 4.8]}, {"step": "Al(CH3)3* → Al(CH3)2* + CH3*", "note": "In DFT further bonds parted beyond its top.", "rev-vdW-DF2": [-0.37, 0.09, 11.5, 11.6, 11.7], "r²SCAN+rVV10": [-0.41, 0.11, 11.2, 11.4, 11.5], "optB88-vdW": [-0.26, 0.11, 11.2, 11.4, 11.5], "RPBE": [-0.27, 0.11, 11.2, 11.4, 11.5], "bonds_at_the_saddle": "Al–C 2.38 Å", "log10_prefactor": 12.4}, {"step": "Al* + CH3* → Al(CH3)*", "rev-vdW-DF2": [-0.32, 0.56, 7.0, 8.1, 8.9], "r²SCAN+rVV10": [-0.33, 0.65, 6.1, 7.3, 8.2], "optB88-vdW": [-0.43, 0.51, 7.5, 8.5, 9.2], "RPBE": [-0.76, 0.45, 8.1, 9.0, 9.6], "bonds_at_the_saddle": "Al–C 2.45 Å", "log10_prefactor": 13.0}]}, {"dose": "H2", "sum": "Al(CH3)2* + Al(CH3)* + 4/3 CCC* + 11/2 H2(g) → 2 Al* + 2 C2H4(g) + 3 CH4(g)", "steps": [{"step": "Al(CH3)2* → Al(CH3)* + CH3*", "note": "Its lowest proposed path had no saddle. Any further barrier is the height of a pose on that path over the lowest one.", "rev-vdW-DF2": [-0.22, 0.0, 12.2, 12.2, 12.2], "r²SCAN+rVV10": [-0.26, 0.0, 12.2, 12.2, 12.2], "optB88-vdW": [-0.15, 0.0, 12.2, 12.2, 12.2], "RPBE": [-0.13, 0.0, 12.2, 12.2, 12.2], "log10_prefactor": 12.2}, {"step": "CCC* → C2* + C*", "times": "4/3", "rev-vdW-DF2": [-0.3, 1.0, 2.8, 4.6, 5.9], "r²SCAN+rVV10": [-0.37, 1.02, 2.6, 4.4, 5.7], "optB88-vdW": [-0.32, 1.0, 2.7, 4.6, 5.9], "RPBE": [-0.2, 1.02, 2.6, 4.4, 5.7], "bonds_at_the_saddle": "C–C 1.98 Å", "log10_prefactor": 13.4}, {"step": "H2(g) → H2*", "times": "11/2", "rev-vdW-DF2": [-0.78, 0.0, 5.8, 5.7, 5.7], "r²SCAN+rVV10": [-0.94, 0.0, 5.8, 5.7, 5.7], "optB88-vdW": [-0.69, 0.0, 5.8, 5.7, 5.7], "RPBE": [-0.56, 0.0, 5.8, 5.7, 5.7]}, {"step": "Al(CH3)* → Al* + CH3*", "times": "2", "rev-vdW-DF2": [0.32, 0.88, 2.7, 4.2, 5.3], "r²SCAN+rVV10": [0.33, 0.97, 1.7, 3.4, 4.7], "optB88-vdW": [0.43, 0.94, 2.0, 3.7, 4.9], "RPBE": [0.76, 1.21, -0.9, 1.3, 2.9], "bonds_at_the_saddle": "Al–C 2.45 Å", "log10_prefactor": 12.0}, {"step": "H2* → 2 H*", "times": "11/2", "rev-vdW-DF2": [-0.52, 0.02, 13.0, 13.1, 13.1], "r²SCAN+rVV10": [-0.66, 0.01, 13.0, 13.1, 13.1], "optB88-vdW": [-0.5, 0.03, 13.0, 13.1, 13.1], "RPBE": [-0.49, 0.02, 13.0, 13.1, 13.1], "bonds_at_the_saddle": "H–H 1.18 Å", "log10_prefactor": 13.2}, {"step": "C2* + H* → CHC*", "times": "4/3", "rev-vdW-DF2": [-0.3, 0.9, 4.0, 5.7, 6.9], "r²SCAN+rVV10": [-0.21, 0.99, 3.1, 4.9, 6.2], "optB88-vdW": [-0.31, 0.93, 3.7, 5.5, 6.7], "RPBE": [-0.38, 0.82, 4.9, 6.4, 7.5], "bonds_at_the_saddle": "C–H 1.50 Å", "log10_prefactor": 13.6}, {"step": "CH3* + H* → CH4*", "times": "3", "rev-vdW-DF2": [0.2, 0.79, 5.4, 7.0, 8.2], "r²SCAN+rVV10": [0.37, 0.97, 3.5, 5.5, 6.8], "optB88-vdW": [0.04, 0.73, 6.1, 7.6, 8.7], "RPBE": [-0.13, 0.62, 7.3, 8.6, 9.5], "bonds_at_the_saddle": "C–H 1.55 Å", "log10_prefactor": 14.0}, {"step": "CH4* → CH4(g)", "times": "3", "rev-vdW-DF2": [0.2, 0.2, 11.3, 11.5, 11.6], "r²SCAN+rVV10": [0.25, 0.25, 10.7, 11.0, 11.2], "optB88-vdW": [0.22, 0.22, 11.0, 11.3, 11.4], "RPBE": [-0.13, 0.0, 13.0, 13.1, 13.1], "log10_prefactor": 13.2}, {"step": "C* + H* → CH*", "times": "2/3", "rev-vdW-DF2": [0.02, 0.97, 2.9, 4.8, 6.0], "r²SCAN+rVV10": [0.11, 1.08, 1.9, 3.9, 5.3], "optB88-vdW": [-0.02, 0.98, 2.9, 4.7, 6.0], "RPBE": [-0.03, 0.98, 2.9, 4.7, 6.0], "bonds_at_the_saddle": "C–H 1.61 Å", "log10_prefactor": 13.3}, {"step": "CH* + C* → CHC*", "times": "2/3", "rev-vdW-DF2": [0.41, 1.58, -4.7, -1.8, 0.3], "r²SCAN+rVV10": [0.56, 1.72, -6.2, -3.0, -0.7], "optB88-vdW": [0.34, 1.54, -4.3, -1.4, 0.6], "RPBE": [0.44, 1.61, -5.0, -2.0, 0.1], "bonds_at_the_saddle": "C–C 2.04 Å", "log10_prefactor": 12.2}, {"step": "CHC* + H* → CH2C*", "times": "2", "rev-vdW-DF2": [0.1, 0.86, 5.0, 6.6, 7.7], "r²SCAN+rVV10": [0.23, 0.99, 3.6, 5.5, 6.8], "optB88-vdW": [0.06, 0.86, 5.0, 6.6, 7.8], "RPBE": [-0.09, 0.69, 6.8, 8.1, 9.0], "bonds_at_the_saddle": "C–H 1.54 Å", "log10_prefactor": 14.2}, {"step": "CH2C* + H* → CH2CH*", "times": "2", "rev-vdW-DF2": [0.37, 0.75, 5.0, 6.4, 7.4], "r²SCAN+rVV10": [0.51, 0.86, 3.8, 5.5, 6.6], "optB88-vdW": [0.31, 0.75, 5.0, 6.4, 7.4], "RPBE": [0.34, 0.74, 5.1, 6.5, 7.5], "bonds_at_the_saddle": "C–H 1.38 Å", "log10_prefactor": 13.0}, {"step": "CH2CH* + H* → C2H4*", "times": "2", "rev-vdW-DF2": [0.19, 0.45, 8.2, 9.1, 9.7], "r²SCAN+rVV10": [0.55, 7.1, 8.2, 8.9], "optB88-vdW": [0.14, 0.45, 8.2, 9.1, 9.7], "RPBE": [0.13, 0.44, 8.3, 9.2, 9.8], "bonds_at_the_saddle": "C–H 1.58 Å", "log10_prefactor": 13.0}, {"step": "C2H4* → C2H4(g)", "times": "2", "rev-vdW-DF2": [1.37, 1.37, 2.3, 4.8, 6.5], "r²SCAN+rVV10": [1.56, 1.56, 0.3, 3.1, 5.1], "optB88-vdW": [1.26, 1.26, 3.5, 5.8, 7.3], "RPBE": [0.63, 0.63, 10.2, 11.3, 12.0], "log10_prefactor": 16.8}]}]}, "competing_reactions": {"fastest_steps_of_each_reactant_and_ligand": {"Ru(tmm)(CO)3*": [{"step": "Ru(tmm)(CO)3* → Ru(tmm)(CO)2* + CO*", "values": "as above"}, {"step": "Ru(tmm)(CO)3* → Ru(CO)3* + tmm*", "note": "Its top is the highest of several saddles.", "rev-vdW-DF2": [-1.09, 0.22, 11.1, 11.4, 11.6], "r²SCAN+rVV10": [-1.37, 0.12, 12.3, 12.3, 12.4], "optB88-vdW": [-0.96, 0.28, 10.6, 10.9, 11.2], "RPBE": [-0.86, 0.34, 9.8, 10.3, 10.7], "bonds_at_the_saddle": "Ru–C 2.21 Å", "log10_prefactor": 13.4}, {"step": "Ru(tmm)(CO)3* → Ru(CH2C(CH)CH2)(CO)3* + H*", "rev-vdW-DF2": [-1.48, 10.9, 11.3, 11.5], "r²SCAN+rVV10": [-1.9, 0.23, 11.6, 11.8, 12.0], "optB88-vdW": [-1.26, 0.4, 9.8, 10.3, 10.7], "RPBE": [-0.95, 0.43, 9.4, 10.0, 10.4], "bonds_at_the_saddle": "C–H 1.58 Å", "log10_prefactor": 13.8}, {"step": "Ru(tmm)(CO)3* → Ru(tmm)(CO)3(g)", "rev-vdW-DF2": [3.09, 3.09, -13.8, -8.1, -4.1], "r²SCAN+rVV10": [3.51, 3.51, -18.2, -11.7, -7.2], "optB88-vdW": [2.9, 2.9, -11.7, -6.3, -2.6], "RPBE": [0.92, 0.92, 9.4, 11.1, 12.2], "log10_prefactor": 19.2}], "Al(CH3)3*": [{"step": "Al(CH3)3* → Al(CH3)2* + CH3*", "values": "as above"}, {"step": "Al(CH3)3* → Al(CH3)3(g)", "rev-vdW-DF2": [1.85, 1.85, -0.7, 2.6, 4.9], "r²SCAN+rVV10": [2.16, 2.16, -4.0, -0.2, 2.5], "optB88-vdW": [1.77, 1.77, 0.2, 3.3, 5.5], "RPBE": [0.73, 0.73, 11.3, 12.5, 13.1], "log10_prefactor": 18.9}], "H2*": [{"step": "H2* → 2 H*", "values": "as above"}, {"step": "H2* → H2(g)", "values": "as above"}], "tmm*": [{"step": "tmm* → CH2C(CH)CH2* + H*", "rev-vdW-DF2": [0.0, 0.51, 9.1, 9.7, 10.2], "r²SCAN+rVV10": [-0.18, 0.42, 10.1, 10.6, 10.9], "optB88-vdW": [0.09, 0.61, 8.0, 8.9, 9.5], "RPBE": [0.11, 0.62, 7.9, 8.8, 9.4], "bonds_at_the_saddle": "C–H 1.59 Å", "log10_prefactor": 14.2}], "CO*": [{"step": "CO* → C* + O*", "rev-vdW-DF2": [-0.01, 1.72, -5.9, -2.8, -0.6], "r²SCAN+rVV10": [-0.24, 1.76, -6.2, -3.1, -0.8], "optB88-vdW": [0.01, 1.74, -6.1, -3.0, -0.8], "RPBE": [0.45, 2.13, -10.2, -6.3, -3.6], "bonds_at_the_saddle": "C–O 1.71 Å", "log10_prefactor": 12.4}, {"step": "CO* → CO(g)", "values": "as above"}], "CH3*": [{"step": "CH3* → CH2* + H*", "rev-vdW-DF2": [-0.27, 0.3, 10.8, 11.2, 11.5], "r²SCAN+rVV10": [-0.37, 0.31, 10.6, 11.1, 11.4], "optB88-vdW": [-0.24, 0.33, 10.4, 10.9, 11.2], "RPBE": [-0.24, 0.32, 10.6, 11.1, 11.4], "bonds_at_the_saddle": "C–H 1.59 Å", "log10_prefactor": 13.8}, {"step": "CH3* → CH3(g)", "rev-vdW-DF2": [2.2, 2.2, -6.2, -2.2, 0.5], "r²SCAN+rVV10": [2.17, 2.17, -5.8, -1.9, 0.8], "optB88-vdW": [2.08, 2.08, -4.8, -1.1, 1.5], "RPBE": [1.58, 1.58, 0.4, 3.2, 5.2], "log10_prefactor": 17.1}]}, "the_precursor_alone": {"about": "One dose and purge of the precursor on the clean face at 400 °C, in rev-vdW-DF2's simulation.", "gases_given_off_less_taken_up_per_nm2": {"CO(g)": 12, "H2(g)": 12, "Ru(tmm)(CO)3(g)": -4.0}, "left_on_each_nm2": {"CCC*": 5.3, "Al*": 0.15}, "one_of_its_routes": "Ru(tmm)(CO)3(g) → Ru(s) + 4/3 CCC* + 3 CO(g) + 3 H2(g)", "steps": [{"step": "Ru(tmm)(CO)3(g) → Ru(tmm)(CO)3*", "values": "as above"}, {"step": "Ru(tmm)(CO)3* → Ru(tmm)(CO)2* + CO*", "values": "as above"}, {"step": "Ru(tmm)(CO)2* → Ru(tmm)(CO)* + CO*", "values": "as above"}, {"step": "Ru(tmm)(CO)* → Ru(tmm)* + CO*", "values": "as above"}, {"step": "Ru(tmm)* → Ru(CH2C(CH)CH2)* + H*", "values": "as above"}, {"step": "Ru(CH2C(CH)CH2)* → Ru* + CH2C(CH)CH2*", "values": "as above"}, {"step": "CH2C(CH)CH2* → CH2C(C)CH2* + H*", "values": "as above"}, {"step": "CH2C(C)CH2* → CH2C(C)CH* + H*", "values": "as above"}, {"step": "CH2C(C)CH* → CH2CC* + CH*", "values": "as above"}, {"step": "CH2CC* → CHCC* + H*", "values": "as above"}, {"step": "CHCC* → CCC* + H*", "values": "as above"}, {"step": "CO* → CO(g)", "times": "3", "values": "as above"}, {"step": "CH* → C* + H*", "times": "1/3", "values": "as above"}, {"step": "2 CH* → C2H2*", "times": "1/3", "values": "as above"}, {"step": "C2H2* → CHC* + H*", "times": "1/3", "values": "as above"}, {"step": "CHC* → C2* + H*", "times": "1/3", "values": "as above"}, {"step": "C2* + C* → CCC*", "times": "1/3", "values": "as above"}, {"step": "2 H* → H2*, with no saddle by assumption", "times": "3", "values": "as above"}, {"step": "H2* → H2(g)", "times": "3", "values": "as above"}, {"step": "Ru* → Ru(s)", "values": "as above"}]}, "by_thermodynamics": {"about": "Each reactant's most favourable overall reaction by itself or with the film, whatever its rate, among the calculated solids and this network's gases, by rev-vdW-DF2's free energy at 300 °C.", "Ru(tmm)(CO)3": {"reaction": "2 RuAl(s) + Ru(tmm)(CO)3(g) → Al2O3(s) + 3 Ru(s) + 11/2 C(s) + 3/2 CH4(g)", "electronic energy, and free energy at 200, 300 and 400 °C with each gas at 1 bar, in eV": {"rev-vdW-DF2": [-11.11, -10.55, -10.43, -10.3], "r²SCAN+rVV10": [-11.76, -11.2, -11.08, -10.95], "optB88-vdW": [-11.56, -11.0, -10.88, -10.75], "RPBE": [-7.97, -7.41, -7.29, -7.16]}, "agreement": "The functionals agree on the sign at 300 °C, where they differ by up to 3.79 eV, or 38% of its mean size."}, "Al(CH3)3": {"reaction": "2 RuAl(s) + Al(CH3)3(g) → Ru2Al3(s) + 3/4 C(s) + 9/4 CH4(g)", "electronic energy, and free energy at 200, 300 and 400 °C with each gas at 1 bar, in eV": {"rev-vdW-DF2": [-2.11, -2.4, -2.47, -2.52], "r²SCAN+rVV10": [-2.29, -2.58, -2.64, -2.7], "optB88-vdW": [-1.95, -2.24, -2.3, -2.36], "RPBE": [-1.98, -2.27, -2.34, -2.4]}, "agreement": "The functionals agree on the sign at 300 °C, where they differ by up to 0.34 eV, or 14% of its mean size."}, "H2": "none"}, "decomposition_in_the_gas": {"method": "Single points in Gaussian bases in our DFT code, on PBE0-D3(BJ) structures, for the single steps that a search with the learned potential OrbMol-v2 found likeliest. Saddles have transition-state theory's rates, and bonds that break without one a ceiling, from rejoining at every collision. The rates are for 10 Pa of the vapour in 100 Pa of N2, and are forward ones alone, so less is lost where the products rejoin. Surfaces, chains and routes of several steps aren't counted, and can be far faster. Against 5 measured rates of silanes' and aluminium alkyls' eliminations at high pressure, the rates were off by a mean factor of 18.1 in ωB97M-V, 19.8 in PBE0-D3(BJ) and 86.0 in r²SCAN-D4. As free-energy barriers, in ωB97M-V, 8 differences between them of over 0.2 eV (0.68 on average) were 29% off, and 100% had the right sign. So ωB97M-V missed our pass mark (tenfold, with differences under 50% off and 85% right in sign). No transition metal's rate was checked, nor the slowing at low pressure. These rates aren't in the simulation.", "Ru(tmm)(CO)3": {"fastest_at_400_°C": "Ru(tmm)(CO)3 → Ru(tmm)(CO)2 + CO", "log10 of a ceiling on the calculated channels' forward rate per second at 200, 300 and 400 °C": {"ωB97M-V": [-0.9, 2.5, 4.6], "PBE0-D3(BJ)": [-3.2, 0.6, 3.2], "r²SCAN-D4": [-3.7, 0.2, 2.9], "ωB97M(2)": [-2.6, 1.1, 3.6], "CCSD(T)": [-1.5, 2.0, 4.3]}}, "Al(CH3)3": {"fastest_at_400_°C": "Al(CH3)3 → Al(CH3)2 + CH3", "log10 of a ceiling on the calculated channels' forward rate per second at 200, 300 and 400 °C": {"ωB97M-V": [-21.6, -14.8, -9.9], "PBE0-D3(BJ)": [-18.9, -12.6, -8.1], "r²SCAN-D4": [-17.6, -11.4, -7.1], "ωB97M(2)": [-21.1, -14.3, -9.6], "CCSD(T)": [-20.3, -13.7, -9.0]}}, "H2": {"fastest_at_400_°C": "H2 → 2 H", "log10 of a ceiling on the calculated channels' forward rate per second at 200, 300 and 400 °C": {"ωB97M-V": [-39.8, -31.6, -25.8], "PBE0-D3(BJ)": [-38.0, -30.1, -24.5], "r²SCAN-D4": [-39.4, -31.3, -25.6], "ωB97M(2)": [-39.8, -31.6, -25.8], "CCSD(T)": [-40.2, -31.9, -26.1]}}}}, "simulated_growth": {"about": "Simulated every 25 °C. Growth is the metal's atoms a nm² in the last cycle, and counts from 0.15. It's unlimited, as in chemical vapour deposition, if it's over 30 or if a dose of the precursor by itself still deposits over a quarter as much after 200 to 1,900 s of it, on the shared steps, which lack any traps or routes that this cycle's add. That deposit may then still be changing, by tenfold or more. What one reactant deposits otherwise is named at about that share, and etching is a net loss of the metal. Such rates assume an endless supply of gas. Self-limited growth needn't be saturated, since the cycle may clear the residues that stop a reactant by itself. A window is where growth is self-limited, the metal's share of the deposit is within 9 at.% of the film's, the precursor doesn't go on depositing with its residues, and no foreign solid is named. One is named only if it's favoured at the end of every dose (in unlimited growth, of the precursor's), among the elements and the incomplete set of compounds, nearly all binary, that were calculated. The face also has to hold over one atom a nm² of each of its foreign elements, even if only in whole ligands, so a solid may be favoured within a window too. Of several, the one that gains most for each of its atoms is named, though another may be more stable. All four functionals put every checked deposition from a halide, a carbonyl or RuO4 too far uphill, by about half of its enthalpy's mean size, so a lack of growth, or etching, may be false even where they agree.", "doubt": "The precursor's carbon has no sink in the model's main runs, so any that stays shuts the face, and limits the growth by assumption. A lack of deposition by the precursor alone, or a window's upper end, is therefore no sign that it's stable. In the other limit, if its carbon can also become graphite with no barrier, which may be too easy, the precursor alone first goes on depositing at 150 °C in rev-vdW-DF2. Only bare C atoms and chains become graphite, so any other fragments can jam the face, and delay that by over 100 K. In rev-vdW-DF2 at 250 to 375 °C a dose converts or removes nearly all of the main solid in the one layer within reach, so with a deeper reach it might go on. Whether rev-vdW-DF2 has a window rests on which adsorbates are assumed to crowd each other.", "rev-vdW-DF2": {"outcomes": {"50 to 100 °C": "no growth of RuAl, with solid Al2O3 favoured", "125 °C": "self-limited growth, off the film's composition, with solid Al2O3 favoured", "150 to 175 °C": "no growth of RuAl", "200 °C": "no growth of RuAl, with solid C favoured", "225 °C": "self-limited growth, off the film's composition, with solid C favoured", "250 to 300 °C": "self-limited growth, off the film's composition, with solid C favoured; a dose converts or removes nearly all of the main solid within reach, so the amounts may depend on that assumed depth", "325 to 375 °C": "self-limited growth, off the film's composition; a dose converts or removes nearly all of the main solid within reach, so the amounts may depend on that assumed depth", "400 °C": "self-limited growth", "425 to 650 °C": "self-limited growth, off the film's composition"}, "°C": [100, 150, 200, 250, 300, 350, 400], "Ru in a cycle": [0.029, 0.017, 0.1, 2.0, 3.2, 3.5, 3.6], "Al in a cycle": [0.059, 0.034, 0.21, 3.5, 6.4, 6.6, 3.7], "Ru from the precursor alone, with no sink for its carbon": [0.011, 0, 0, 0, 0, 0, 0], "Ru from the precursor alone, if its residues can form solids, and its carbon graphite, with no barrier": [0.015, 0.33, 9.9, 170, 1400, 7600, 36000], "still_changing_in_the_last_cycle": "100 and 150 to 175 °C", "C left in broken ligands by its first dose": [6.3, 6.4, 16, 16, 16, 16, 16], "at_100_°C_where_the_cycles_give_no_growth": {"left_on_each_nm2": {"Al*": 7.9, "H*": 7.9, "AlH2(CH3)*": 6.9, "CO*": 3.9}, "most_limiting_step": "CO* → CO(g), in the dose and purge of Al(CH3)3. Its barrier on the bare face is 2.26 eV. Made ten times faster both ways, it raises the growth a few cycles later from 0.026 to 0.042, the most of 4 tried that pile up no residue. Over the last 20 of 200 more cycles the mean growth is 0.042 with that haste, and 0.016 without."}}, "r²SCAN+rVV10": {"outcomes": {"50 to 150 °C": "no growth of RuAl, with solid Al2O3 favoured", "175 to 225 °C": "no growth of RuAl", "250 °C": "self-limited growth, off the film's composition, with solid Al4C3 favoured", "275 °C": "self-limited growth, off the film's composition, with solid C favoured", "300 to 325 °C": "self-limited growth, off the film's composition; a dose converts or removes nearly all of the main solid within reach, so the amounts may depend on that assumed depth", "350 °C": "self-limited growth; a dose converts or removes nearly all of the main solid within reach, so the amounts may depend on that assumed depth", "375 °C": "self-limited growth", "400 to 650 °C": "self-limited growth, off the film's composition"}, "°C": [100, 150, 200, 250, 300, 350, 400], "Ru in a cycle": [0.0053, 0.13, 0.037, 2.6, 3.3, 3.6], "Al in a cycle": [0, 0.26, 0.058, 0.59, 5.3, 4.1, 1.9], "Ru from the precursor alone, with no sink for its carbon": [0, 0.015, 0, 0, 0, 0, 0], "Ru from the precursor alone, if its residues can form solids, and its carbon graphite, with no barrier": [0.018, 0.19, 2.1, 41, 550, 4300, 19000], "still_changing_in_the_last_cycle": "150 to 175 °C", "earlier_cycles_that_did_grow_where_the_last_doesn't,_if_ten_or_more": {"150 °C": 46}, "C left in broken ligands by its first dose": [6.8, 6.5, 9.1, 16, 16, 16, 16], "at_225_°C_where_the_cycles_give_no_growth": {"left_on_each_nm2": {"Al*": 7.9, "H*": 6.1, "CCC*": 4.5, "AlH2(CH3)*": 3.6}, "most_limiting_step": "CH2CCH* → CH2C* + CH*, in the dose and purge of H2. Its barrier on the bare face is 0.91 eV. Made ten times faster both ways, it raises the growth a few cycles later from 0.068 to 0.17, the most of 35 tried that pile up no residue. Over the last 20 of 200 more cycles the mean growth is 0.17 with that haste, and 0.068 without."}}, "optB88-vdW": {"outcomes": {"50 to 100 °C": "no growth of RuAl, with solid Al2O3 favoured", "125 °C": "self-limited growth, off the film's composition, with solid Al2O3 favoured", "150 °C": "no growth of RuAl", "175 °C": "no growth of RuAl, with solid C favoured", "200 °C": "self-limited growth, off the film's composition, with solid C favoured", "225 °C": "self-limited growth, with solid C favoured; a dose converts or removes nearly all of the main solid within reach, so the amounts may depend on that assumed depth", "250 to 300 °C": "self-limited growth, off the film's composition, with solid C favoured; a dose converts or removes nearly all of the main solid within reach, so the amounts may depend on that assumed depth", "325 °C": "self-limited growth, off the film's composition; a dose converts or removes nearly all of the main solid within reach, so the amounts may depend on that assumed depth", "350 °C": "self-limited growth, off the film's composition, with solid C favoured; a dose converts or removes nearly all of the main solid within reach, so the amounts may depend on that assumed depth", "375 to 400 °C": "self-limited growth", "425 to 650 °C": "self-limited growth, off the film's composition, with solid C favoured"}, "°C": [100, 150, 200, 250, 300, 350, 400], "Ru in a cycle": [0.029, 0.027, 0.33, 2.9, 3.6, 3.7, 3.7], "Al in a cycle": [0.051, 0.062, 0.53, 4.5, 5.4, 5.6, 3.0], "Ru from the precursor alone, with no sink for its carbon": [0, 0, 0, 0, 0, 0, 0], "Ru from the precursor alone, if its residues can form solids, and its carbon graphite, with no barrier": [0.0054, 0.37, 11, 150, 1400, 10000, 40000], "still_changing_in_the_last_cycle": "100 °C", "C left in broken ligands by its first dose": [5.4, 6.8, 16, 16, 16, 16, 16], "at_100_°C_where_the_cycles_give_no_growth": {"left_on_each_nm2": {"Al*": 7.9, "AlH2(CH3)*": 5.9, "H*": 5.8, "CO*": 3.9}, "most_limiting_step": "The face is still slowly filling with O, of which the doses remove less than they bring."}}, "RPBE": {"outcomes": {"50 °C": "no growth of RuAl, with solid C favoured", "75 to 100 °C": "no growth of RuAl, with solid Al2O3 favoured", "125 °C": "self-limited growth, off the film's composition, with solid Al2O3 favoured", "150 °C": "self-limited growth, with solid C favoured", "175 to 250 °C": "self-limited growth, off the film's composition, with solid C favoured", "275 to 325 °C": "no growth of RuAl, with solid Al4C3 favoured", "350 °C": "the cycles deposit an excess of the co-reactant's metal, with solid Al4C3 favoured", "375 to 400 °C": "the cycles deposit an excess of the co-reactant's metal, with solid C favoured", "425 to 450 °C": "self-limited growth, off the film's composition, with solid C favoured", "475 to 650 °C": "self-limited growth, off the film's composition, with solid Al4C3 favoured"}, "°C": [100, 150, 200, 250, 300, 350, 400], "Ru in a cycle": [0.058, 0.37, 0.26, 0.17, 0.02, 0.057, 0.13], "Al in a cycle": [0.0056, 0.31, 0.53, 0.56, 0.66, 1.1, 3.1], "Ru from the precursor alone, with no sink for its carbon": [0.017, 0, 0, 0, 0.0062, 0.0097, 0], "Ru from the precursor alone, if its residues can form solids, and its carbon graphite, with no barrier": [0.021, 0.26, 1.2, 7.1, 44, 220, 910], "C left in broken ligands by its first dose": [5.1, 5.4, 6.4, 8.5, 6.3, 4.8, 4.5], "at_100_°C_where_the_cycles_give_no_growth": {"left_on_each_nm2": {"CO*": 7.0, "AlH(CH3)*": 3.5, "Al(CH3)*": 2.5, "AlH2(CH3)*": 2.0}, "most_limiting_step": "CO* → CO(g), in the dose and purge of Al(CH3)3. Its barrier on the bare face is 1.90 eV. Made ten times faster both ways, it raises the growth a few cycles later from 0.058 to 0.19, the most of 24 tried that pile up no residue. Over the last 20 of 200 more cycles the mean growth is 0.18 with that haste, and 0.058 without."}}, "rev-vdW-DF2, if every adsorbate crowds every other": {"50 °C": "no growth of RuAl, with solid Al2O3 favoured", "75 to 100 °C": "no growth of RuAl", "125 °C": "no growth of RuAl, with solid Al2O3 favoured", "150 to 175 °C": "self-limited growth, with solid Al2O3 favoured", "200 to 400 °C": "self-limited growth, off the film's composition", "425 °C": "self-limited growth, off the film's composition, with solid C favoured", "450 to 650 °C": "self-limited growth, off the film's composition"}}, "one_simulated_cycle": {"about": "Cycle 100 of rev-vdW-DF2's simulation at 400 °C, on each nm². Only the largest amounts are given.", "doses": [{"dose": "Ru(tmm)(CO)3", "gases_given_off_less_taken_up": {"CO(g)": 11, "H2(g)": 11, "Ru(tmm)(CO)3(g)": -3.6}, "left_after_its_purge": {"CCC*": 5.3, "Al*": 2.7}, "change_in_solids": {"RuAl(s)": 3.6}}, {"dose": "Al(CH3)3", "gases_given_off_less_taken_up": {"Al(CH3)3(g)": -3.7, "CH3(g)": 3.2, "H2(g)": 1.4, "C2H2(g)": 0.5, "CH4(g)": 0.046, "CH3CCH(g)": 0.028}, "left_after_its_purge": {"CCC*": 5.3, "Al(CH3)2*": 2.8, "Al*": 2.6, "Al(CH3)*": 1.1}, "change_in_solids": {}}, {"dose": "H2", "gases_given_off_less_taken_up": {"H2(g)": -15, "C2H4(g)": 5.0, "CH4(g)": 4.5, "CH3CCH(g)": 1.2, "CH3CHCH2(g)": 1.1, "Al(CH3)3(g)": 0.069, "CH3(g)": 0.0084}, "left_after_its_purge": {"Al*": 6.4, "C*": 1.2}, "change_in_solids": {"RuAl(s)": -0.044, "Ru2Al3(s)": 0.021}}]}, "simulated_window_up_to_400_°C": {"rev-vdW-DF2": "400 °C", "r²SCAN+rVV10": "350 to 375 °C", "optB88-vdW": "375 to 400 °C", "RPBE": "none", "agreement": "The functionals disagree on whether there is one.", "rev-vdW-DF2, if every adsorbate crowds every other": "none", "what the precursor's own deposition leaves of each window if its carbon can also become graphite with no barrier": {"rev-vdW-DF2": "none", "r²SCAN+rVV10": "none", "optB88-vdW": "none"}, "caveat": "Within rev-vdW-DF2's window, a long dose of the precursor by itself favours solid C. It might go on decomposing on that solid, which the model can't show, so a real window may end far lower.", "solids_within_a_cycle": "At 400 °C rev-vdW-DF2 favours solid C after Ru(tmm)(CO)3, by 1.08 eV an atom; and C after Al(CH3)3, by 2.20 eV an atom. The model keeps such atoms on top, for another dose to remove, so a real film may be less pure, or that solid.", "self-limited growth, without the window's other conditions": {"rev-vdW-DF2": "125 and 225 to 400 °C", "r²SCAN+rVV10": "250 to 400 °C", "optB88-vdW": "125 and 200 to 400 °C", "RPBE": "125 to 250 °C"}}}